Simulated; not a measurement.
{"formula": "MgHf2S4", "space_group": "C2/m", "property": "band gap", "method": {"name": "HSE06, without phonons or spin–orbit coupling", "program": "dft", "known_error": "In our tests HSE06 closed several narrow gaps, of up to 0.3 eV, and an optical one of 0.75 eV. A zero can also be false where the real crystal has a lower symmetry."}, "notes": ["The calculation keeps the crystal's symmetry, so it could miss a gap that needs orbitals or charges to order, or atoms to pair."], "values": {"band_gap_eV": 0.0}, "structure": {"cell": {"a": 13.898, "b": 3.566, "c": 6.173, "beta": 115.74}, "sites": [["Mg", "2a", 0, 0, 0], ["Hf", "4i", 0.2575, 0, 0.2704], ["S", "4i", 0.1229, 0, 0.453], ["S", "4i", 0.3698, 0, 0.0298]], "relaxed_in": "r²SCAN", "starting_structure": "a calculated one from the Alexandria database"}, "ground_state": {"method": "r²SCAN", "program": "dft", "energy_above_hull_meV_per_atom": 62, "band_gap_eV": 0.0, "band_gap_with_spin_orbit_eV": 0.0, "magnetic_order": "none"}, "run_times": {"this_property": ["HSE06 single point with band energies (7 atoms, 135 k-points, bands at 10 k-points): 25 s on 16 vCPUs (AMD EPYC)."]}}